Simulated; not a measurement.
{"formula": "Ag5Zn", "space_group": "R-3c", "property": "Bader charges", "method": {"name": "r²SCAN, with Bader's analysis of the density", "program": "our DFT code", "known_error": "In our tests on over 100 crystals, our DFT code's and VASP's mean charges of an element differed by 0.01 e in the median, and by about 0.3 e at most, in perchlorates, where our DFT code's match a calculation with all the electrons."}, "notes": ["A Bader charge is not an oxidation state: in a salt it's usually smaller, and in an alloy it also counts how the atoms share the space.", "Our own script averages the atoms' charges, and gives any maximum of the density on a bond between two like atoms of a non-metal or metalloid to those atoms.", "Electrons between the atoms, as in an electride, count as an atom's unless the density has a maximum there."], "values": {"mean_charges_e": {"Ag": -0.06, "Zn": 0.32}, "mean_basin_volumes_Å3": {"Ag": 17.3, "Zn": 14.0}}, "structure": {"cell": {"a": 4.974, "c": 28.136}, "sites": [["Ag", "12c", 0, 0, 0.1672], ["Ag", "18e", 0.3373, 0, 0.25], ["Zn", "6b", 0, 0, 0]], "relaxed_in": "r²SCAN", "starting_structure": "a calculated one from the Open Quantum Materials Database"}, "ground_state": {"method": "r²SCAN", "program": "our DFT code", "energy_above_hull_meV_per_atom": 13, "magnetic_order": "none"}, "run_times": {"this_property": ["Our DFT code, r²SCAN single point with Bader charges (12 atoms, 500 k-points): 34 s on 4 vCPUs (Intel Xeon)."]}}